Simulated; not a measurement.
{"formula": "BaW2TeO9", "space_group": "P2_1", "property": "effective masses", "method": {"name": "r²SCAN without spin–orbit coupling or phonons, as the bare bands' conductivity masses, averaged over each edge's carriers at 300 K", "program": "The DFT code and BoltzTraP2 26.3.1"}, "notes": ["A carrier's mass is the harmonic mean over directions.", "The distance to the next band is the least at one k-point, among the states within 0.1 eV of the edge.", "Spin–orbit coupling on its heavy atoms can change the masses markedly.", "Coordinates of k are in the reciprocal axes of the conventional cell.", "The remaining notes are on the crystal's structure and ground state.", "A real form can lie above another if it is made at high pressure or temperature. DFT can also misrank two forms, as r²SCAN puts rutile above anatase, and hcp Co above bcc.", "In a wide-gap oxide of Ti, V, Nb, Ta, Mo or W, the gap in r²SCAN is typically 0 to 15% below the measured edge of absorption, by our tests."], "caution": "Some of these results are doubtful; see the notes after them.", "structure": {"cell": {"a": 5.518, "b": 7.471, "c": 8.914, "beta": 90.38}, "sites": [["Ba", "2a", 0.2339, 0, 0.4372], ["W", "2a", 0.2797, 0.5201, 0.2638], ["W", "2a", 0.2777, 0.6985, 0.8243], ["Te", "2a", 0.1231, 0.2588, 0.9134], ["O", "2a", 0.0117, 0.144, 0.7037], ["O", "2a", 0.0399, 0.4813, 0.8289], ["O", "2a", 0.0494, 0.3413, 0.1254], ["O", "2a", 0.2074, 0.6779, 0.0564], ["O", "2a", 0.2123, 0.7195, 0.6314], ["O", "2a", 0.2692, 0.3719, 0.416], ["O", "2a", 0.4668, 0.9047, 0.8562], ["O", "2a", 0.4826, 0.0463, 0.1712], ["O", "2a", 0.478, 0.6844, 0.3334]], "relaxed_in": "r²SCAN", "starting_structure": "a measured one from the Crystallography Open Database"}, "values": {"electron_mass_mₑ": 3.4, "electron_masses_by_direction_mₑ": {"along b": 1.9, "at 4° from a": 3.4, "at 4° from the normal to the ab plane": 16}, "electron_density_of_states_mass_mₑ": 7.1, "effective_density_of_conduction_states_at_300_K_per_cm3": 4.8e+20, "conduction_bottom_at": "zone-boundary point k = (0.5, 0.5, −0.5)", "distance_to_the_next_conduction_band_eV": 0.0, "hole_mass_mₑ": 5.6, "hole_masses_by_direction_mₑ": {"along b": 3.4, "along a": 5.3, "along c": 17}, "hole_density_of_states_mass_mₑ": 6.6, "effective_density_of_valence_states_at_300_K_per_cm3": 4.3e+20, "valence_top_at": "near k = (0.31, 0, 0)", "distance_to_the_next_valence_band_eV": 0.07}, "ground_state": {"method": "r²SCAN", "program": "dft", "energy_above_hull_meV_per_atom": 8, "magnetic_order": "none"}, "notes_on_the_results": {"notes": ["Two bands meet at the conduction bottom.", "The remaining notes are on the crystal's structure and ground state.", "The crystal lies 8 meV per atom above another structure of this formula, in space group Pnma."], "on_the_method": {"known_error": "We have no test on bands as narrow as its electrons' and holes', whose masses depend strongly on the functional, and whose real carriers often hop as small polarons."}}, "run_times": {"this_property": ["r²SCAN single point with band energies, 6 runs (26 atoms, 24 k-points): from 18 s (bands at 48 k-points) to 67 s (bands at 320 k-points) on 16 vCPUs (AMD EPYC), summing to 4.3 min.", "r²SCAN single point with band energies (26 atoms, 24 k-points, bands at 2 k-points): 17 s on 4 vCPUs (AMD EPYC).", "BoltzTraP2, band interpolation and Boltzmann transport (26 atoms, 10 bands, 746 irreducible k-points): 20 s on 4 vCPUs (Intel Xeon).", "Together these used 71 vCPU-minutes."]}}